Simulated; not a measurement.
{"material": "amorphous Sr₀.₈Zr₀.₂O₁.₂ on GaN", "family": "amorphous insulators on GaN and silicon carbide", "design": {"channel": "GaN", "host": "Sr", "guest": "Zr", "share": 0.2, "nitrogen": 0}, "what": "one periodic stack of amorphous Sr₀.₈Zr₀.₂O₁.₂ and GaN(0001), with two interfaces", "formula": "Ga120Sr40Zr10H18N120O69", "method": "Quenched from the melt with the learned potential PET-MAD, and partly relaxed in r²SCAN with the channel's inner planes held. The barriers use this stack's line-up, HSE06 edges for the channel, and dielectric-dependent PBE0 edges for the vibrating glass. The channel is two mirrored halves, whose backs are capped with hydrogen and face each other across a gap.", "check_against_measurements": {"summary": "Barriers for holes were compared with 18 photoemission values from three groups, mostly of simple oxides on GaN. A change of insulator within one group's values was 0.63 eV off, against 1.03 eV for predicting no change, but among the metal oxides alone it was hardly better than predicting no change. Barriers for electrons failed the same check (1.6 eV off, no better than no change), and oxynitrides, the interface's own dipole and the other properties are unchecked.", "properties": {"barrier for holes": {"bar": "missed, with an error in a change of 0.63 eV, where 0.5 was allowed and predicting no change gives 1.03", "least_change_taken_as_resolved": "0.65 eV"}}, "failed": {"barrier for electrons": "an error in a change of 1.63 eV, against a bar of 0.50 and 1.60 for predicting no change"}}, "known_limit": "Against 12 measured cases on GaN and SiC, ten of this method's conduction edges were within about 0.8 eV, as often high as low. MgO's was about 3 eV too low, and that of an oxide of Al and Ti 1.5 eV too high. So a change in the barrier for electrons between insulators was no better than predicting none.", "caveats": ["By our own rule, a cell is partly crystallised if its cations' strongest Bragg peak is over half a perfect crystal's. Glassy ones have 0.15 to 0.4 of it, and some lie between.", "The hybrid's gaps of these glasses can miss those of real films by about 2 eV either way. Silica's is 9.9 eV against a measured 8.9 (Afanas'ev and Stesmans, 2000), and MgO's barriers on GaN are 2.3 eV for holes and 0.1 for electrons, against a measured 1.2 and 2.8 (Supardan and colleagues, 2019)."], "quench_ps": 13.8, "partly_crystallised": false, "strongest_bragg_peak_of_the_cations": 0.285, "barriers_ev": {"electrons": 1.255, "holes": 0.385}, "r2scan_gap_at_one_k_point_ev": 1.788, "largest_force_left_ev_angstrom": 0.052, "structure_from_learned_potential": {"lattice_angstrom": [[9.567, 5.524, 0.0], [-9.567, 5.524, 0.0], [0.0, 0.0, 52.877]], "sites_fractional": [["Ga", 0.0086, 0.512, 0.5329], ["Ga", 0.1624, 0.8495, 0.5326], ["Ga", 0.9975, 0.9969, 0.5221], ["Ga", 0.1628, 0.3333, 0.5327], ["Ga", 0.3322, 0.6665, 0.5202], ["Ga", 0.3453, 0.1821, 0.5332], ["Ga", 0.5006, 0.5063, 0.5329], ["Ga", 0.6661, 0.8347, 0.532], ["Ga", 0.4912, 0.9919, 0.5306], ["Ga", 0.6833, 0.3266, 0.5312], ["Ga", 0.8237, 0.6578, 0.5333], ["Ga", 0.8375, 0.1696, 0.5342], ["N", 0.1702, 0.6815, 0.5185], ["N", 0.3323, 0.0094, 0.5192], ["N", 0.1691, 0.1686, 0.5196], ["N", 0.3292, 0.4954, 0.518], ["N", 0.5015, 0.8325, 0.517], ["N", 0.5139, 0.3431, 0.5202], ["N", 0.6651, 0.6684, 0.5192], ["N", 0.8316, 0.001, 0.518], ["N", 0.6643, 0.153, 0.5183], ["N", 0.8398, 0.5023, 0.5191], ["N", 0.9896, 0.8247, 0.5176], ["N", 0.0008, 0.3391, 0.5201], ["Ga", 0.163, 0.668, 0.4809], ["Ga", 0.3332, 0.0016, 0.4823], ["Ga", 0.17, 0.1693, 0.4814], ["Ga", 0.3334, 0.4961, 0.4806], ["Ga", 0.5036, 0.8367, 0.4802], ["Ga", 0.5031, 0.335, 0.4827], ["Ga", 0.6669, 0.6669, 0.4824], ["Ga", 0.8303, 0.0006, 0.4811], ["Ga", 0.6668, 0.1651, 0.4819], ["Ga", 0.8338, 0.5003, 0.4823], ["Ga", 0.9982, 0.8291, 0.4808], ["Ga", 0.9993, 0.3338, 0.4828], ["N", 0.0, 0.5, 0.4694], ["N", 0.1667, 0.8333, 0.4694], ["N", 0.0, 0.0, 0.4694], ["N", 0.1667, 0.3333, 0.4694], ["N", 0.3333, 0.6667, 0.4694], ["N", 0.3333, 0.1667, 0.4694], ["N", 0.5, 0.5, 0.4694], ["N", 0.6667, 0.8333, 0.4694], ["N", 0.5, 0.0, 0.4694], ["N", 0.6667, 0.3333, 0.4694], ["N", 0.8333, 0.6667, 0.4694], ["N", 0.8333, 0.1667, 0.4694], ["Ga", 0.0, 0.5, 0.4324], ["Ga", 0.1667, 0.8333, 0.4324], ["Ga", 0.0, 0.0, 0.4324], ["Ga", 0.1667, 0.3333, 0.4324], ["Ga", 0.3333, 0.6667, 0.4324], ["Ga", 0.3333, 0.1667, 0.4324], ["Ga", 0.5, 0.5, 0.4324], ["Ga", 0.6667, 0.8333, 0.4324], ["Ga", 0.5, 0.0, 0.4324], ["Ga", 0.6667, 0.3333, 0.4324], ["Ga", 0.8333, 0.6667, 0.4324], ["Ga", 0.8333, 0.1667, 0.4324], ["N", 0.1667, 0.6667, 0.4203], ["N", 0.3333, 1.0, 0.4203], ["N", 0.1667, 0.1667, 0.4203], ["N", 0.3333, 0.5, 0.4203], ["N", 0.5, 0.8333, 0.4203], ["N", 0.5, 0.3333, 0.4203], ["N", 0.6667, 0.6667, 0.4203], ["N", 0.8333, 1.0, 0.4203], ["N", 0.6667, 0.1667, 0.4203], ["N", 0.8333, 0.5, 0.4203], ["N", 0.0, 0.8333, 0.4203], ["N", 1.0, 0.3333, 0.4203], ["Ga", 0.1667, 0.6667, 0.3833], ["Ga", 0.3333, 1.0, 0.3833], ["Ga", 0.1667, 0.1667, 0.3833], ["Ga", 0.3333, 0.5, 0.3833], ["Ga", 0.5, 0.8333, 0.3833], ["Ga", 0.5, 0.3333, 0.3833], ["Ga", 0.6667, 0.6667, 0.3833], ["Ga", 0.8333, 1.0, 0.3833], ["Ga", 0.6667, 0.1667, 0.3833], ["Ga", 0.8333, 0.5, 0.3833], ["Ga", 0.0, 0.8333, 0.3833], ["Ga", 1.0, 0.3333, 0.3833], ["N", 0.0, 0.5, 0.3712], ["N", 0.1667, 0.8333, 0.3712], ["N", 0.0, 0.0, 0.3712], ["N", 0.1667, 0.3333, 0.3712], ["N", 0.3333, 0.6667, 0.3712], ["N", 0.3333, 0.1667, 0.3712], ["N", 0.5, 0.5, 0.3712], ["N", 0.6667, 0.8333, 0.3712], ["N", 0.5, 0.0, 0.3712], ["N", 0.6667, 0.3333, 0.3712], ["N", 0.8333, 0.6667, 0.3712], ["N", 0.8333, 0.1667, 0.3712], ["Ga", 0.0, 0.5, 0.3342], ["Ga", 0.1667, 0.8333, 0.3342], ["Ga", 0.0, 0.0, 0.3342], ["Ga", 0.1667, 0.3333, 0.3342], ["Ga", 0.3333, 0.6667, 0.3342], ["Ga", 0.3333, 0.1667, 0.3342], ["Ga", 0.5, 0.5, 0.3342], ["Ga", 0.6667, 0.8333, 0.3342], ["Ga", 0.5, 0.0, 0.3342], ["Ga", 0.6667, 0.3333, 0.3342], ["Ga", 0.8333, 0.6667, 0.3342], ["Ga", 0.8333, 0.1667, 0.3342], ["N", 0.1667, 0.6667, 0.322], ["N", 0.3333, 1.0, 0.322], ["N", 0.1667, 0.1667, 0.322], ["N", 0.3333, 0.5, 0.322], ["N", 0.5, 0.8333, 0.322], ["N", 0.5, 0.3333, 0.322], ["N", 0.6667, 0.6667, 0.322], ["N", 0.8333, 1.0, 0.322], ["N", 0.6667, 0.1667, 0.322], ["N", 0.8333, 0.5, 0.322], ["N", 0.0, 0.8333, 0.322], ["N", 1.0, 0.3333, 0.322], ["H", 0.3333, 1.0, 0.3028], ["H", 0.1667, 0.1667, 0.3028], ["H", 0.3333, 0.5, 0.3028], ["H", 0.5, 0.8333, 0.3028], ["H", 0.6667, 0.6667, 0.3028], ["H", 0.6667, 0.1667, 0.3028], ["H", 0.8333, 0.5, 0.3028], ["H", 0.0, 0.8333, 0.3028], ["H", 1.0, 0.3333, 0.3028], ["Ga", 0.0096, 0.5007, 0.9998], ["Ga", 0.166, 0.8299, 0.009], ["Ga", 0.9964, 0.9993, 0.9981], ["Ga", 0.1659, 0.3306, 0.9993], ["Ga", 0.3423, 0.6657, 0.0008], ["Ga", 0.325, 0.1574, 0.9984], ["Ga", 0.5022, 0.4994, 0.0082], ["Ga", 0.672, 0.8324, 0.9974], ["Ga", 0.5012, 0.9967, 0.9981], ["Ga", 0.6592, 0.3335, 0.9975], ["Ga", 0.8396, 0.6604, 0.9996], ["Ga", 0.8309, 0.1732, 0.9977], ["N", 0.1753, 0.6671, 0.0134], ["N", 0.3354, 0.9978, 0.0122], ["N", 0.1627, 0.1624, 0.0116], ["N", 0.3323, 0.4958, 0.0136], ["N", 0.5073, 0.8341, 0.0118], ["N", 0.4913, 0.326, 0.0128], ["N", 0.6734, 0.6664, 0.0116], ["N", 0.831, 0.0022, 0.0108], ["N", 0.6605, 0.1672, 0.0108], ["N", 0.8365, 0.4946, 0.0115], ["N", 0.9992, 0.8333, 0.0128], ["N", 0.0024, 0.3326, 0.0123], ["Ga", 0.1672, 0.6639, 0.0504], ["Ga", 0.3369, 0.0027, 0.0497], ["Ga", 0.1659, 0.1661, 0.0484], ["Ga", 0.3307, 0.4986, 0.0503], ["Ga", 0.502, 0.8344, 0.0486], ["Ga", 0.4994, 0.3299, 0.0497], ["Ga", 0.6699, 0.6698, 0.0496], ["Ga", 0.833, 0.0013, 0.0479], ["Ga", 0.6666, 0.167, 0.048], ["Ga", 0.8335, 0.4984, 0.0484], ["Ga", 0.9976, 0.8342, 0.05], ["Ga", 0.9997, 0.3323, 0.0487], ["N", 0.0, 0.5, 0.0612], ["N", 0.1667, 0.8333, 0.0612], ["N", 0.0, 0.0, 0.0612], ["N", 0.1667, 0.3333, 0.0612], ["N", 0.3333, 0.6667, 0.0612], ["N", 0.3333, 0.1667, 0.0612], ["N", 0.5, 0.5, 0.0612], ["N", 0.6667, 0.8333, 0.0612], ["N", 0.5, 0.0, 0.0612], ["N", 0.6667, 0.3333, 0.0612], ["N", 0.8333, 0.6667, 0.0612], ["N", 0.8333, 0.1667, 0.0612], ["Ga", 0.0, 0.5, 0.0982], ["Ga", 0.1667, 0.8333, 0.0982], ["Ga", 0.0, 0.0, 0.0982], ["Ga", 0.1667, 0.3333, 0.0982], ["Ga", 0.3333, 0.6667, 0.0982], ["Ga", 0.3333, 0.1667, 0.0982], ["Ga", 0.5, 0.5, 0.0982], ["Ga", 0.6667, 0.8333, 0.0982], ["Ga", 0.5, 0.0, 0.0982], ["Ga", 0.6667, 0.3333, 0.0982], ["Ga", 0.8333, 0.6667, 0.0982], ["Ga", 0.8333, 0.1667, 0.0982], ["N", 0.1667, 0.6667, 0.1103], ["N", 0.3333, 1.0, 0.1103], ["N", 0.1667, 0.1667, 0.1103], ["N", 0.3333, 0.5, 0.1103], ["N", 0.5, 0.8333, 0.1103], ["N", 0.5, 0.3333, 0.1103], ["N", 0.6667, 0.6667, 0.1103], ["N", 0.8333, 1.0, 0.1103], ["N", 0.6667, 0.1667, 0.1103], ["N", 0.8333, 0.5, 0.1103], ["N", 0.0, 0.8333, 0.1103], ["N", 1.0, 0.3333, 0.1103], ["Ga", 0.1667, 0.6667, 0.1474], ["Ga", 0.3333, 1.0, 0.1474], ["Ga", 0.1667, 0.1667, 0.1474], ["Ga", 0.3333, 0.5, 0.1474], ["Ga", 0.5, 0.8333, 0.1474], ["Ga", 0.5, 0.3333, 0.1474], ["Ga", 0.6667, 0.6667, 0.1474], ["Ga", 0.8333, 1.0, 0.1474], ["Ga", 0.6667, 0.1667, 0.1474], ["Ga", 0.8333, 0.5, 0.1474], ["Ga", 0.0, 0.8333, 0.1474], ["Ga", 1.0, 0.3333, 0.1474], ["N", 0.0, 0.5, 0.1595], ["N", 0.1667, 0.8333, 0.1595], ["N", 0.0, 0.0, 0.1595], ["N", 0.1667, 0.3333, 0.1595], ["N", 0.3333, 0.6667, 0.1595], ["N", 0.3333, 0.1667, 0.1595], ["N", 0.5, 0.5, 0.1595], ["N", 0.6667, 0.8333, 0.1595], ["N", 0.5, 0.0, 0.1595], ["N", 0.6667, 0.3333, 0.1595], ["N", 0.8333, 0.6667, 0.1595], ["N", 0.8333, 0.1667, 0.1595], ["Ga", 0.0, 0.5, 0.1965], ["Ga", 0.1667, 0.8333, 0.1965], ["Ga", 0.0, 0.0, 0.1965], ["Ga", 0.1667, 0.3333, 0.1965], ["Ga", 0.3333, 0.6667, 0.1965], ["Ga", 0.3333, 0.1667, 0.1965], ["Ga", 0.5, 0.5, 0.1965], ["Ga", 0.6667, 0.8333, 0.1965], ["Ga", 0.5, 0.0, 0.1965], ["Ga", 0.6667, 0.3333, 0.1965], ["Ga", 0.8333, 0.6667, 0.1965], ["Ga", 0.8333, 0.1667, 0.1965], ["N", 0.1667, 0.6667, 0.2086], ["N", 0.3333, 1.0, 0.2086], ["N", 0.1667, 0.1667, 0.2086], ["N", 0.3333, 0.5, 0.2086], ["N", 0.5, 0.8333, 0.2086], ["N", 0.5, 0.3333, 0.2086], ["N", 0.6667, 0.6667, 0.2086], ["N", 0.8333, 1.0, 0.2086], ["N", 0.6667, 0.1667, 0.2086], ["N", 0.8333, 0.5, 0.2086], ["N", 0.0, 0.8333, 0.2086], ["N", 1.0, 0.3333, 0.2086], ["H", 0.3333, 1.0, 0.2279], ["H", 0.1667, 0.1667, 0.2279], ["H", 0.3333, 0.5, 0.2279], ["H", 0.5, 0.8333, 0.2279], ["H", 0.6667, 0.6667, 0.2279], ["H", 0.6667, 0.1667, 0.2279], ["H", 0.8333, 0.5, 0.2279], ["H", 0.0, 0.8333, 0.2279], ["H", 1.0, 0.3333, 0.2279], ["O", 0.8642, 0.4643, 0.622], ["O", 0.0204, 0.3744, 0.6728], ["O", 0.3115, 0.1344, 0.9645], ["O", 0.3999, 0.947, 0.6636], ["O", 0.2324, 0.7997, 0.6129], ["O", 0.0859, 0.1053, 0.6714], ["O", 0.8976, 0.7667, 0.8446], ["O", 0.4272, 0.1884, 0.7937], ["O", 0.8263, 0.276, 0.8041], ["Sr", 0.552, 0.6141, 0.896], ["Sr", 0.6734, 0.0037, 0.7954], ["O", 0.6549, 0.8464, 0.5658], ["Sr", 0.3511, 0.6409, 0.827], ["O", 0.8976, 0.4169, 0.86], ["O", 0.8117, 0.8851, 0.7925], ["Sr", 0.6248, 0.9181, 0.8653], ["O", 0.5387, 0.1549, 0.6156], ["Sr", 0.6463, 0.6429, 0.7588], ["Sr", 0.9975, 0.6963, 0.5949], ["O", 0.0696, 0.562, 0.566], ["O", 0.3759, 0.2335, 0.5674], ["O", 0.0797, 0.157, 0.787], ["Sr", 0.684, 0.6719, 0.8204], ["Sr", 0.3238, 0.0282, 0.7563], ["Sr", 0.3433, 0.9593, 0.8133], ["O", 0.3839, 0.6433, 0.968], ["O", 0.5197, 0.4632, 0.6145], ["O", 0.5213, 0.3856, 0.7442], ["O", 0.8512, 0.083, 0.7506], ["Sr", 0.8471, 0.4323, 0.9439], ["O", 0.1669, 0.7123, 0.8558], ["Sr", 0.5919, 0.4253, 0.6538], ["O", 0.1046, 0.071, 0.7325], ["Zr", 0.8583, 0.3726, 0.6552], ["Sr", 0.3384, 0.7216, 0.6425], ["O", 0.398, 0.3803, 0.6781], ["O", 0.8458, 0.3971, 0.7418], ["O", 0.8482, 0.0844, 0.8457], ["Sr", 0.9842, 0.3574, 0.59], ["O", 0.0661, 0.5404, 0.967], ["O", 0.586, 0.8988, 0.6298], ["O", 0.1716, 0.329, 0.5673], ["Sr", 0.6644, 0.0424, 0.5861], ["O", 0.453, 0.9291, 0.7733], ["O", 0.7598, 0.6371, 0.9153], ["Sr", 0.9932, 0.1916, 0.7078], ["O", 0.2973, 0.7306, 0.9288], ["O", 0.888, 0.6772, 0.9659], ["O", 0.5238, 0.7254, 0.7343], ["Sr", 0.9827, 0.1732, 0.9402], ["O", 0.7933, 0.6227, 0.5674], ["Sr", 0.9376, 0.859, 0.7031], ["O", 0.1025, 0.8878, 0.7847], ["O", 0.7941, 0.9677, 0.6935], ["Sr", 0.3774, 0.5375, 0.7084], ["O", 0.8941, 0.7886, 0.7459], ["Sr", 0.9666, 0.7206, 0.883], ["Sr", 0.2841, 0.1586, 0.6997], ["Sr", 0.0357, 0.0518, 0.5821], ["O", 0.8866, 0.14, 0.5663], ["O", 0.1648, 0.7657, 0.7343], ["Zr", 0.4995, 0.8152, 0.9439], ["O", 0.7473, 0.2919, 0.5619], ["Sr", 0.8389, 0.988, 0.649], ["Zr", 0.9181, 0.2854, 0.8374], ["Sr", 0.1419, 0.517, 0.8786], ["O", 0.8033, 0.1799, 0.6356], ["O", 0.5047, 0.9039, 0.8287], ["O", 0.6011, 0.8442, 0.9116], ["O", 0.4574, 0.5775, 0.7921], ["Sr", 0.9818, 0.6106, 0.8259], ["O", 0.635, 0.3799, 0.9659], ["Sr", 0.9907, 0.9957, 0.8252], ["Zr", 0.5803, 0.0715, 0.644], ["Sr", 0.6355, 0.9595, 0.7247], ["O", 0.167, 0.4292, 0.7337], ["O", 0.6511, 0.2401, 0.6685], ["O", 0.3424, 0.487, 0.9201], ["Zr", 0.9641, 0.9985, 0.7637], ["Zr", 0.2965, 0.8634, 0.6982], ["Sr", 0.6716, 0.7026, 0.5947], ["O", 0.8355, 0.2151, 0.9645], ["Sr", 0.1986, 0.3278, 0.6499], ["O", 0.8227, 0.5937, 0.788], ["Sr", 0.6585, 0.3367, 0.7132], ["O", 0.1866, 0.3476, 0.9646], ["O", 0.1231, 0.8973, 0.564], ["Sr", 0.6534, 0.3816, 0.5899], ["O", 0.4696, 0.532, 0.5663], ["Sr", 0.1529, 0.9699, 0.642], ["O", 0.2182, 0.1912, 0.6138], ["O", 0.2664, 0.4965, 0.6121], ["Sr", 0.3331, 0.3297, 0.778], ["Sr", 0.3162, 0.6901, 0.5795], ["O", 0.1489, 0.8917, 0.6852], ["O", 0.5358, 0.6731, 0.8547], ["Sr", 0.9959, 0.3421, 0.7685], ["Sr", 0.3284, 0.688, 0.7613], ["O", 0.2861, 0.6819, 0.6889], ["Zr", 0.2069, 0.523, 0.9419], ["O", 0.6736, 0.8094, 0.9622], ["O", 0.1058, 0.6185, 0.7854], ["Sr", 0.3325, 0.0243, 0.5894], ["O", 0.4459, 0.9399, 0.5638], ["O", 0.0264, 0.8692, 0.9203], ["O", 0.9719, 0.9775, 0.9641], ["O", 0.1241, 0.3973, 0.8379], ["O", 0.4378, 0.0437, 0.7157], ["Sr", 0.2267, 0.9079, 0.9454], ["Sr", 0.6726, 0.3432, 0.779], ["Zr", 0.338, 0.3776, 0.5919], ["Zr", 0.8539, 0.7896, 0.9415], ["O", 0.9281, 0.8741, 0.6179], ["O", 0.833, 0.4999, 0.6808], ["Sr", 0.4185, 0.366, 0.9497], ["Sr", 0.0399, 0.5323, 0.7097], ["O", 0.0387, 0.4094, 0.9198], ["Zr", 0.0056, 0.7079, 0.7664], ["O", 0.4737, 0.956, 0.9638]]}, "structure_after_r2scan": {"lattice_angstrom": [[9.567, 5.524, 0.0], [-9.567, 5.524, 0.0], [0.0, 0.0, 52.877]], "sites_fractional": [["Ga", 0.0055, 0.5114, 0.5326], ["Ga", 0.1597, 0.8486, 0.5324], ["Ga", 0.9987, 0.9951, 0.5227], ["Ga", 0.1604, 0.3329, 0.5323], ["Ga", 0.3322, 0.6667, 0.5211], ["Ga", 0.3426, 0.1825, 0.5331], ["Ga", 0.4977, 0.5063, 0.5331], ["Ga", 0.6658, 0.8354, 0.5319], ["Ga", 0.4884, 0.9916, 0.5307], ["Ga", 0.6795, 0.3266, 0.5315], ["Ga", 0.8202, 0.6562, 0.5329], ["Ga", 0.8356, 0.1682, 0.5336], ["N", 0.1698, 0.6811, 0.5186], ["N", 0.33, 0.0095, 0.5191], ["N", 0.1677, 0.1686, 0.5192], ["N", 0.3271, 0.4951, 0.5178], ["N", 0.5006, 0.833, 0.5171], ["N", 0.5118, 0.3434, 0.5201], ["N", 0.6622, 0.668, 0.519], ["N", 0.8332, 0.0009, 0.5181], ["N", 0.6627, 0.1531, 0.5184], ["N", 0.8368, 0.501, 0.5189], ["N", 0.9872, 0.8222, 0.5172], ["N", 0.9985, 0.3389, 0.5197], ["Ga", 0.1634, 0.6682, 0.4812], ["Ga", 0.3329, 0.0018, 0.4823], ["Ga", 0.1697, 0.1692, 0.4815], ["Ga", 0.3332, 0.4964, 0.4808], ["Ga", 0.5033, 0.8365, 0.4805], ["Ga", 0.503, 0.3353, 0.4829], ["Ga", 0.6665, 0.6668, 0.4825], ["Ga", 0.8309, 0.0005, 0.4813], ["Ga", 0.6665, 0.165, 0.4821], ["Ga", 0.8334, 0.5002, 0.4823], ["Ga", 0.9977, 0.8289, 0.4808], ["Ga", 0.999, 0.3339, 0.4827], ["N", 0.0, 0.5, 0.4694], ["N", 0.1667, 0.8333, 0.4694], ["N", 0.0, 0.0, 0.4694], ["N", 0.1667, 0.3333, 0.4694], ["N", 0.3333, 0.6667, 0.4694], ["N", 0.3333, 0.1667, 0.4694], ["N", 0.5, 0.5, 0.4694], ["N", 0.6667, 0.8333, 0.4694], ["N", 0.5, 0.0, 0.4694], ["N", 0.6667, 0.3333, 0.4694], ["N", 0.8333, 0.6667, 0.4694], ["N", 0.8333, 0.1667, 0.4694], ["Ga", 0.0, 0.5, 0.4324], ["Ga", 0.1667, 0.8333, 0.4324], ["Ga", 0.0, 0.0, 0.4324], ["Ga", 0.1667, 0.3333, 0.4324], ["Ga", 0.3333, 0.6667, 0.4324], ["Ga", 0.3333, 0.1667, 0.4324], ["Ga", 0.5, 0.5, 0.4324], ["Ga", 0.6667, 0.8333, 0.4324], ["Ga", 0.5, 0.0, 0.4324], ["Ga", 0.6667, 0.3333, 0.4324], ["Ga", 0.8333, 0.6667, 0.4324], ["Ga", 0.8333, 0.1667, 0.4324], ["N", 0.1667, 0.6667, 0.4203], ["N", 0.3333, 1.0, 0.4203], ["N", 0.1667, 0.1667, 0.4203], ["N", 0.3333, 0.5, 0.4203], ["N", 0.5, 0.8333, 0.4203], ["N", 0.5, 0.3333, 0.4203], ["N", 0.6667, 0.6667, 0.4203], ["N", 0.8333, 1.0, 0.4203], ["N", 0.6667, 0.1667, 0.4203], ["N", 0.8333, 0.5, 0.4203], ["N", 0.0, 0.8333, 0.4203], ["N", 1.0, 0.3333, 0.4203], ["Ga", 0.1667, 0.6667, 0.3833], ["Ga", 0.3333, 1.0, 0.3833], ["Ga", 0.1667, 0.1667, 0.3833], ["Ga", 0.3333, 0.5, 0.3833], ["Ga", 0.5, 0.8333, 0.3833], ["Ga", 0.5, 0.3333, 0.3833], ["Ga", 0.6667, 0.6667, 0.3833], ["Ga", 0.8333, 1.0, 0.3833], ["Ga", 0.6667, 0.1667, 0.3833], ["Ga", 0.8333, 0.5, 0.3833], ["Ga", 0.0, 0.8333, 0.3833], ["Ga", 1.0, 0.3333, 0.3833], ["N", 0.0, 0.5, 0.3712], ["N", 0.1667, 0.8333, 0.3712], ["N", 0.0, 0.0, 0.3712], ["N", 0.1667, 0.3333, 0.3712], ["N", 0.3333, 0.6667, 0.3712], ["N", 0.3333, 0.1667, 0.3712], ["N", 0.5, 0.5, 0.3712], ["N", 0.6667, 0.8333, 0.3712], ["N", 0.5, 0.0, 0.3712], ["N", 0.6667, 0.3333, 0.3712], ["N", 0.8333, 0.6667, 0.3712], ["N", 0.8333, 0.1667, 0.3712], ["Ga", 0.0, 0.5, 0.3342], ["Ga", 0.1667, 0.8333, 0.3342], ["Ga", 0.0, 0.0, 0.3342], ["Ga", 0.1667, 0.3333, 0.3342], ["Ga", 0.3333, 0.6667, 0.3342], ["Ga", 0.3333, 0.1667, 0.3342], ["Ga", 0.5, 0.5, 0.3342], ["Ga", 0.6667, 0.8333, 0.3342], ["Ga", 0.5, 0.0, 0.3342], ["Ga", 0.6667, 0.3333, 0.3342], ["Ga", 0.8333, 0.6667, 0.3342], ["Ga", 0.8333, 0.1667, 0.3342], ["N", 0.1667, 0.6667, 0.322], ["N", 0.3333, 1.0, 0.322], ["N", 0.1667, 0.1667, 0.322], ["N", 0.3333, 0.5, 0.322], ["N", 0.5, 0.8333, 0.322], ["N", 0.5, 0.3333, 0.322], ["N", 0.6667, 0.6667, 0.322], ["N", 0.8333, 1.0, 0.322], ["N", 0.6667, 0.1667, 0.322], ["N", 0.8333, 0.5, 0.322], ["N", 0.0, 0.8333, 0.322], ["N", 1.0, 0.3333, 0.322], ["H", 0.3333, 1.0, 0.3028], ["H", 0.1667, 0.1667, 0.3028], ["H", 0.3333, 0.5, 0.3028], ["H", 0.5, 0.8333, 0.3028], ["H", 0.6667, 0.6667, 0.3028], ["H", 0.6667, 0.1667, 0.3028], ["H", 0.8333, 0.5, 0.3028], ["H", 0.0, 0.8333, 0.3028], ["H", 1.0, 0.3333, 0.3028], ["Ga", 0.0099, 0.501, 0.9996], ["Ga", 0.1668, 0.8304, 0.0086], ["Ga", 0.9966, 0.9999, 0.9985], ["Ga", 0.1666, 0.3314, 0.9991], ["Ga", 0.3429, 0.6661, 0.0005], ["Ga", 0.3251, 0.158, 0.9981], ["Ga", 0.5024, 0.5008, 0.0077], ["Ga", 0.6723, 0.8341, 0.9973], ["Ga", 0.5015, 0.998, 0.9979], ["Ga", 0.6599, 0.3339, 0.9975], ["Ga", 0.8405, 0.6613, 0.9992], ["Ga", 0.8316, 0.1733, 0.9974], ["N", 0.176, 0.6676, 0.0132], ["N", 0.3359, 0.9987, 0.0121], ["N", 0.1636, 0.1634, 0.0117], ["N", 0.3327, 0.4967, 0.0136], ["N", 0.5074, 0.8349, 0.0117], ["N", 0.492, 0.3273, 0.0125], ["N", 0.6741, 0.6677, 0.0114], ["N", 0.8311, 0.0028, 0.011], ["N", 0.6616, 0.1678, 0.0108], ["N", 0.8372, 0.4956, 0.0115], ["N", 0.9999, 0.8334, 0.0127], ["N", 0.0029, 0.3331, 0.0122], ["Ga", 0.1674, 0.664, 0.0502], ["Ga", 0.337, 0.0028, 0.0495], ["Ga", 0.166, 0.1664, 0.0483], ["Ga", 0.3306, 0.4987, 0.0501], ["Ga", 0.502, 0.8346, 0.0484], ["Ga", 0.4992, 0.3302, 0.0495], ["Ga", 0.67, 0.67, 0.0493], ["Ga", 0.8327, 0.0014, 0.0479], ["Ga", 0.6667, 0.167, 0.0478], ["Ga", 0.8336, 0.4985, 0.0483], ["Ga", 0.9976, 0.8342, 0.0498], ["Ga", 0.9998, 0.3322, 0.0486], ["N", 0.0, 0.5, 0.0612], ["N", 0.1667, 0.8333, 0.0612], ["N", 0.0, 0.0, 0.0612], ["N", 0.1667, 0.3333, 0.0612], ["N", 0.3333, 0.6667, 0.0612], ["N", 0.3333, 0.1667, 0.0612], ["N", 0.5, 0.5, 0.0612], ["N", 0.6667, 0.8333, 0.0612], ["N", 0.5, 0.0, 0.0612], ["N", 0.6667, 0.3333, 0.0612], ["N", 0.8333, 0.6667, 0.0612], ["N", 0.8333, 0.1667, 0.0612], ["Ga", 0.0, 0.5, 0.0982], ["Ga", 0.1667, 0.8333, 0.0982], ["Ga", 0.0, 0.0, 0.0982], ["Ga", 0.1667, 0.3333, 0.0982], ["Ga", 0.3333, 0.6667, 0.0982], ["Ga", 0.3333, 0.1667, 0.0982], ["Ga", 0.5, 0.5, 0.0982], ["Ga", 0.6667, 0.8333, 0.0982], ["Ga", 0.5, 0.0, 0.0982], ["Ga", 0.6667, 0.3333, 0.0982], ["Ga", 0.8333, 0.6667, 0.0982], ["Ga", 0.8333, 0.1667, 0.0982], ["N", 0.1667, 0.6667, 0.1103], ["N", 0.3333, 1.0, 0.1103], ["N", 0.1667, 0.1667, 0.1103], ["N", 0.3333, 0.5, 0.1103], ["N", 0.5, 0.8333, 0.1103], ["N", 0.5, 0.3333, 0.1103], ["N", 0.6667, 0.6667, 0.1103], ["N", 0.8333, 1.0, 0.1103], ["N", 0.6667, 0.1667, 0.1103], ["N", 0.8333, 0.5, 0.1103], ["N", 0.0, 0.8333, 0.1103], ["N", 1.0, 0.3333, 0.1103], ["Ga", 0.1667, 0.6667, 0.1474], ["Ga", 0.3333, 1.0, 0.1474], ["Ga", 0.1667, 0.1667, 0.1474], ["Ga", 0.3333, 0.5, 0.1474], ["Ga", 0.5, 0.8333, 0.1474], ["Ga", 0.5, 0.3333, 0.1474], ["Ga", 0.6667, 0.6667, 0.1474], ["Ga", 0.8333, 1.0, 0.1474], ["Ga", 0.6667, 0.1667, 0.1474], ["Ga", 0.8333, 0.5, 0.1474], ["Ga", 0.0, 0.8333, 0.1474], ["Ga", 1.0, 0.3333, 0.1474], ["N", 0.0, 0.5, 0.1595], ["N", 0.1667, 0.8333, 0.1595], ["N", 0.0, 0.0, 0.1595], ["N", 0.1667, 0.3333, 0.1595], ["N", 0.3333, 0.6667, 0.1595], ["N", 0.3333, 0.1667, 0.1595], ["N", 0.5, 0.5, 0.1595], ["N", 0.6667, 0.8333, 0.1595], ["N", 0.5, 0.0, 0.1595], ["N", 0.6667, 0.3333, 0.1595], ["N", 0.8333, 0.6667, 0.1595], ["N", 0.8333, 0.1667, 0.1595], ["Ga", 0.0, 0.5, 0.1965], ["Ga", 0.1667, 0.8333, 0.1965], ["Ga", 0.0, 0.0, 0.1965], ["Ga", 0.1667, 0.3333, 0.1965], ["Ga", 0.3333, 0.6667, 0.1965], ["Ga", 0.3333, 0.1667, 0.1965], ["Ga", 0.5, 0.5, 0.1965], ["Ga", 0.6667, 0.8333, 0.1965], ["Ga", 0.5, 0.0, 0.1965], ["Ga", 0.6667, 0.3333, 0.1965], ["Ga", 0.8333, 0.6667, 0.1965], ["Ga", 0.8333, 0.1667, 0.1965], ["N", 0.1667, 0.6667, 0.2086], ["N", 0.3333, 1.0, 0.2086], ["N", 0.1667, 0.1667, 0.2086], ["N", 0.3333, 0.5, 0.2086], ["N", 0.5, 0.8333, 0.2086], ["N", 0.5, 0.3333, 0.2086], ["N", 0.6667, 0.6667, 0.2086], ["N", 0.8333, 1.0, 0.2086], ["N", 0.6667, 0.1667, 0.2086], ["N", 0.8333, 0.5, 0.2086], ["N", 0.0, 0.8333, 0.2086], ["N", 1.0, 0.3333, 0.2086], ["H", 0.3333, 1.0, 0.2279], ["H", 0.1667, 0.1667, 0.2279], ["H", 0.3333, 0.5, 0.2279], ["H", 0.5, 0.8333, 0.2279], ["H", 0.6667, 0.6667, 0.2279], ["H", 0.6667, 0.1667, 0.2279], ["H", 0.8333, 0.5, 0.2279], ["H", 0.0, 0.8333, 0.2279], ["H", 1.0, 0.3333, 0.2279], ["O", 0.854, 0.466, 0.6213], ["O", 0.0034, 0.378, 0.6726], ["O", 0.3106, 0.135, 0.9642], ["O", 0.3861, 0.9484, 0.6637], ["O", 0.2196, 0.7984, 0.6124], ["O", 0.0663, 0.1044, 0.6706], ["O", 0.8851, 0.7634, 0.843], ["O", 0.4116, 0.193, 0.7932], ["O", 0.8064, 0.2697, 0.803], ["Sr", 0.5457, 0.618, 0.895], ["Sr", 0.6575, 0.0015, 0.7945], ["O", 0.6585, 0.8521, 0.5656], ["Sr", 0.3413, 0.6433, 0.8268], ["O", 0.8758, 0.3954, 0.8591], ["O", 0.796, 0.8838, 0.7913], ["Sr", 0.6184, 0.9223, 0.8645], ["O", 0.5264, 0.15, 0.6147], ["Sr", 0.6304, 0.6457, 0.7579], ["Sr", 0.9851, 0.6951, 0.5948], ["O", 0.0608, 0.5626, 0.5656], ["O", 0.3703, 0.2346, 0.5671], ["O", 0.0618, 0.1599, 0.7859], ["Sr", 0.673, 0.6731, 0.8192], ["Sr", 0.3066, 0.0335, 0.7559], ["Sr", 0.335, 0.9689, 0.8127], ["O", 0.3855, 0.6436, 0.9679], ["O", 0.5077, 0.463, 0.6144], ["O", 0.5046, 0.3891, 0.7438], ["O", 0.8318, 0.0796, 0.7494], ["Sr", 0.8469, 0.4258, 0.9438], ["O", 0.1344, 0.7056, 0.8586], ["Sr", 0.5747, 0.4298, 0.6546], ["O", 0.0853, 0.0724, 0.7315], ["Zr", 0.8419, 0.3744, 0.6548], ["Sr", 0.3236, 0.7228, 0.6434], ["O", 0.3759, 0.3813, 0.6776], ["O", 0.8199, 0.3781, 0.7397], ["O", 0.8422, 0.08, 0.8443], ["Sr", 0.9748, 0.3588, 0.5902], ["O", 0.0644, 0.5389, 0.9668], ["O", 0.5703, 0.8973, 0.6296], ["O", 0.1629, 0.327, 0.5667], ["Sr", 0.655, 0.0429, 0.5865], ["O", 0.4367, 0.9345, 0.7729], ["O", 0.7508, 0.6437, 0.9157], ["Sr", 0.9713, 0.1936, 0.7075], ["O", 0.294, 0.7322, 0.9298], ["O", 0.8853, 0.677, 0.9655], ["O", 0.5043, 0.7273, 0.7339], ["Sr", 0.9888, 0.1732, 0.9398], ["O", 0.7845, 0.622, 0.5668], ["Sr", 0.9229, 0.865, 0.7029], ["O", 0.0887, 0.8959, 0.7848], ["O", 0.7742, 0.9682, 0.6926], ["Sr", 0.3557, 0.5371, 0.7085], ["O", 0.8793, 0.7905, 0.7455], ["Sr", 0.9586, 0.7353, 0.8825], ["Sr", 0.2638, 0.1591, 0.6991], ["Sr", 0.02, 0.0495, 0.5821], ["O", 0.8775, 0.1436, 0.5662], ["O", 0.1478, 0.7704, 0.7341], ["Zr", 0.4968, 0.818, 0.9438], ["O", 0.7363, 0.2936, 0.5624], ["Sr", 0.8212, 0.9869, 0.6486], ["Zr", 0.9057, 0.2781, 0.8352], ["Sr", 0.1143, 0.5062, 0.8774], ["O", 0.79, 0.1808, 0.6355], ["O", 0.4902, 0.9056, 0.8288], ["O", 0.5933, 0.8472, 0.9112], ["O", 0.4425, 0.5838, 0.7913], ["Sr", 0.9637, 0.6009, 0.8257], ["O", 0.6361, 0.3764, 0.9656], ["Sr", 0.9812, 0.99, 0.823], ["Zr", 0.5654, 0.071, 0.644], ["Sr", 0.6159, 0.9618, 0.7239], ["O", 0.1459, 0.4306, 0.7328], ["O", 0.6335, 0.2423, 0.6674], ["O", 0.3424, 0.4872, 0.9204], ["Zr", 0.947, 0.0004, 0.7627], ["Zr", 0.2769, 0.8647, 0.6986], ["Sr", 0.6627, 0.7015, 0.5946], ["O", 0.8375, 0.2123, 0.9642], ["Sr", 0.1783, 0.3269, 0.6494], ["O", 0.8074, 0.5934, 0.787], ["Sr", 0.6346, 0.3307, 0.7126], ["O", 0.1886, 0.3481, 0.9646], ["O", 0.1143, 0.8995, 0.5631], ["Sr", 0.6424, 0.3788, 0.591], ["O", 0.4611, 0.5332, 0.566], ["Sr", 0.135, 0.9686, 0.6418], ["O", 0.2055, 0.1905, 0.613], ["O", 0.2509, 0.4925, 0.6113], ["Sr", 0.3174, 0.3344, 0.7781], ["Sr", 0.3037, 0.6903, 0.5806], ["O", 0.1305, 0.8911, 0.6845], ["O", 0.5282, 0.6776, 0.8538], ["Sr", 0.9776, 0.341, 0.7676], ["Sr", 0.3109, 0.6908, 0.7612], ["O", 0.2678, 0.6844, 0.6892], ["Zr", 0.208, 0.5236, 0.9417], ["O", 0.6739, 0.8138, 0.9621], ["O", 0.0867, 0.619, 0.7845], ["Sr", 0.3215, 0.0238, 0.5892], ["O", 0.4374, 0.9377, 0.5635], ["O", 0.0183, 0.8816, 0.9203], ["O", 0.9724, 0.9788, 0.9647], ["O", 0.1107, 0.4069, 0.8351], ["O", 0.4176, 0.0481, 0.7153], ["Sr", 0.2193, 0.9108, 0.9445], ["Sr", 0.6564, 0.3431, 0.7777], ["Zr", 0.3269, 0.3766, 0.5918], ["Zr", 0.8467, 0.7916, 0.9421], ["O", 0.9144, 0.8741, 0.6169], ["O", 0.814, 0.5023, 0.6798], ["Sr", 0.4225, 0.3669, 0.9492], ["Sr", 0.0187, 0.5334, 0.7096], ["O", 0.0387, 0.4069, 0.9201], ["Zr", 0.9917, 0.7161, 0.7667], ["O", 0.4741, 0.9606, 0.9637]]}, "definitions": "The barrier for holes is the channel's valence edge less the insulator's, and that for electrons is the insulator's conduction edge less the channel's. By our own rule, the glass's valence edge passes over one filled level for every 20 anions, which in oxides usually puts it 0.2 to 0.7 eV under the highest, and with nitrogen can put it further. Its conduction edge passes over up to as many empty levels that are spread over fewer than ten atoms.", "run_times": ["r²SCAN and HSE06 on the channel's crystal (4 atoms): 11 s on 16 vCPUs (Intel Xeon).", "melt, quench and vibrations of the glass with PET-MAD, 6 runs (99 atoms): 1,773 to 1,857 s each on 4 vCPUs (AMD EPYC).", "r²SCAN relaxation of the glass in the DFT code, 6 runs (99 atoms): 308 to 1,218 s each on 16 vCPUs (AMD EPYC, Intel Xeon).", "levels of the glass in the DFT code, once with HSE06 and twice with dielectric-dependent PBE0, 6 runs (99 atoms): 259 to 737 s each on 16 vCPUs (AMD EPYC, Intel Xeon).", "melt and quench of the insulator on the channel with PET-MAD, 10 runs (287 atoms): 1,394 to 1,712 s each on 16 vCPUs (AMD EPYC).", "r²SCAN relaxation of the stack in the DFT code, 10 runs (377 atoms): 481 to 1,239 s each on 16 vCPUs (AMD EPYC, Intel Xeon)."]}